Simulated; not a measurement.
{"formula": "RbAg2U2S6", "space_group": "P-1", "property": "effective masses", "method": {"name": "r²SCAN+rVV10 without spin–orbit coupling or phonons, as the bare bands' conductivity masses, averaged over each edge's carriers at 300 K", "program": "The DFT code and BoltzTraP2 26.3.1", "known_error": "Our tests don't cover masses that fail their checks, or that are from a gap under 0.1 eV."}, "notes": ["Carrier masses, by BoltzTraP2 on the DFT code's bands in r²SCAN+rVV10 without spin–orbit coupling, whose gap is 0.07 eV. They are averaged over the carriers in all of a band edge's valleys at 300 K, with one relaxation time. The figures in these notes are only a guide, and aren't given as values.", "Values are capped at 50 mₑ. A heavier mass is only rough, and the interpolation's noise can make it far too light.", "In reality an actinide's 5f bands are much changed by spin–orbit coupling and by correlation, which are left out, so the figures for any edge that is made of them are only a rough guide.", "The remaining notes are on the crystal's structure and ground state.", "A partly filled 5f shell has several states in r²SCAN, and a calculation can end in one that is up to 0.1 eV per atom above the lowest, with another gap and another ranking of the magnetic orders.", "The ground state's moments on uranium are the spins alone, without the orbital moments that spin–orbit coupling brings. The real moments on uranium, and their order, may be quite different, or they may vanish.", "r²SCAN puts the filled 5f levels of uranium too high and the empty ones too low, so the real gap may be much wider than r²SCAN's.", "The ground state's two gaps alone don't show whether spin–orbit coupling has inverted the bands.", "r²SCAN+rVV10 can choose the wrong magnetic order, or give one to a crystal that really has none."], "caution": "Some of these results are doubtful; see the notes after them.", "values": {"electron_mass_mₑ": null, "hole_mass_mₑ": null}, "structure": {"cell": {"a": 7.262, "b": 7.179, "c": 6.837, "alpha": 64.97, "beta": 71.86, "gamma": 61.09}, "sites": [["Rb", "1a", 0, 0, 0], ["Ag", "2i", 0.3436, 0.7501, 0.4943], ["U", "2i", 0.3308, 0.3303, 0.0021], ["S", "2i", 0.0347, 0.6884, 0.7544], ["S", "2i", 0.3603, 0.539, 0.2346], ["S", "2i", 0.4166, 0.0714, 0.7638]], "relaxed_in": "r²SCAN+rVV10", "starting_structure": "a calculated one from the Alexandria database"}, "ground_state": {"method": "r²SCAN+rVV10", "program": "dft", "energy_above_hull_meV_per_atom": 86, "magnetic_order": "antiferromagnetic", "kind_of_order_is_decided_in_this_method": false}, "notes_on_the_results": {"notes": ["Electrons: 0.36 mₑ along b, 20.6 at 9° from the normal to the ab plane and 270 normal to the bc plane, with a harmonic mean of 1.07. Their density-of-states mass, with all bands and valleys, is 3.51 mₑ. At the edge's own wavevector, the next band of its spin lies 0.49 eV higher. Among the states within 0.1 eV of the edge, that vertical distance falls to about 0.36 eV.", "Holes: 0.33 mₑ along b, 4.59 at 8° from the normal to the ab plane and 110 normal to the bc plane, with a harmonic mean of 0.91. Their density-of-states mass, with all bands and valleys, is 1.99 mₑ. At the edge's own wavevector, the next band of its spin lies 0.73 eV lower. Among the states within 0.1 eV of the edge, that vertical distance falls to about 0.62 eV.", "The magnetic cell is twice as large as the crystal's primitive cell. That folds the bands, so the next band can be the same one, brought from another wavevector.", "With a gap under 0.1 eV the masses are unsure, since a slight error in the levels could close it, or change a light mass greatly.", "The remaining notes are on the crystal's structure and ground state.", "The crystal's relaxation moved far from the starting structure.", "The magnetic order is undecided, since the lowest states are too close to rank with confidence."]}, "run_times": {"this_property": ["r²SCAN+rVV10 single point with band energies, 6 runs (22 atoms, 192 k-points, spin-polarised): from 67 s (bands at 46 k-points) to 6.2 min (bands at 320 k-points) on 16 vCPUs, summing to 24 min.", "BoltzTraP2, band interpolation and Boltzmann transport (22 atoms, 8 bands, 608 irreducible k-points): 22 s on 4 vCPUs (AMD EPYC).", "Together these used 6.5 vCPU-hours."]}}